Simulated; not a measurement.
{"formula": "BaSrS2", "space_group": "P6_3/mmc", "property": "orbital make-up of the electronic states", "method": {"name": "r²SCAN+rVV10, with Löwdin's projections of the states", "program": "our DFT code", "known_error": "In our tests on 61 crystals, our DFT code and VASP agreed within 0.05 eV on a centre and 1 point on a share nine times in ten, but another choice of orbitals often changes a share by 10 to 60% of itself, and typically moves a centre by 0.1 eV, or by 0.3 for an early metal's d and 0.7 for a metal's p."}, "notes": ["Our DFT code projects the states on free atoms' orbitals, made orthogonal by Löwdin's method, and our own script averages over energy, so counts and shares are approximate.", "A shell's centre is the mean energy of the middle 80% of its filled states, over all its element's atoms, and its marks are the means around their 10% and 90% points. Its count includes its share of the bonds, so a formally empty shell has one too.", "Energies are from the valence-band top, and states are counted down to −17 eV. A shell may have gaps between its marks, so its centre is a mean and needn't be a level. Weight in a distant band can pull a mark far out, and the centre too.", "The shares of the highest filled and the lowest empty state are means over any states that are degenerate with them. Those within 0.3 eV can differ, since a flatter band nearby can outweigh that state.", "The rest of the states lies in shells that aren't named, such as most elements' outer s, or in no orbital, as between the atoms. Most metals' empty p shells aren't projected on, so their neighbours' counts and shares take in part of that weight.", "The empty d shells of Ba and Sr are projected on for the shares, and not for the counts.", "The d shells of Ba and Sr are wide enough to take in part of the neighbours' states, so their weight in the filled states can be too high.", "These states are calculated without spin–orbit coupling, which would split Ba 5p.", "The remaining notes are on the crystal's structure and ground state.", "The gap in r²SCAN+rVV10 is typically 20 to 30% too narrow, by our tests."], "caution": "The crystal's structure or ground state is in some doubt; see the notes after the results.", "values": {"filled_shells": {"Ba 5p": {"electrons_per_atom": 6.0, "centre_eV": -11.94, "lower_mark_eV": -12.6, "upper_mark_eV": -10.6}, "S 3p": {"electrons_per_atom": 5.5, "centre_eV": -1.14, "lower_mark_eV": -2.0, "upper_mark_eV": -0.6}}, "shares_within_0.3_eV_of_the_valence_band_top_percent": {"S 3p": 92, "Ba 5d": 3, "Sr 4d": 2, "the rest": 3}, "shares_within_0.3_eV_of_the_conduction_band_bottom_percent": {"Ba 5d": 54, "Sr 4d": 36, "S 3p": 3, "the rest": 7}, "shares_of_the_highest_filled_state_percent": {"S 3p": 97, "the rest": 3}, "shares_of_the_lowest_empty_state_percent": {"Ba 5d": 52, "Sr 4d": 41, "S 3p": 2, "the rest": 6}}, "structure": {"cell": {"a": 4.317, "c": 14.661}, "sites": [["Ba", "2c", "1/3", "2/3", 0.25], ["Sr", "2a", 0, 0, 0], ["S", "4f", "1/3", "2/3", 0.6169]], "relaxed_in": "r²SCAN+rVV10", "starting_structure": "a calculated one from the Alexandria database"}, "ground_state": {"method": "r²SCAN+rVV10", "program": "our DFT code", "energy_above_hull_meV_per_atom": 36, "magnetic_order": "none"}, "notes_on_the_results": {"notes": ["The highest energy at which Ba 5p holds most of the states is −11.68 eV, and the next band begins 0.45 eV above that.", "The remaining notes are on the crystal's structure and ground state.", "Another structure of this formula, one from Alexandria in space group R-3m, lies 23 meV per atom below the crystal."]}, "run_times": {"this_property": ["Our DFT code, r²SCAN+rVV10 single point with density of states, 2 runs (8 atoms, 147 k-points, 900-point k-mesh for the density of states): 6 to 10 s each on 16 vCPUs (AMD EPYC).", "Of these, the runs added for the analysis of the shells (methods run: r²SCAN+rVV10) used 2.7 vCPU-minutes.", "Of these, the runs added for the analysis of the band edges (methods run: r²SCAN+rVV10) used 96 vCPU-seconds.", "A calculation may also rest on runs that weren't added for it."]}}